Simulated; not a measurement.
{"formula": "CrSiO2", "space_group": "P2/c", "property": "lattice thermal conductivity", "of": {"temperature_K": 300}, "method": {"name": "harmonic phonons by finite displacements in r²SCAN+U", "program": "Our DFT code for the forces and phonopy 4.13 for the interpolation, with our own scripts for the force constants and sums", "known_error": "In our tests of r²SCAN, 11 of 136 crystals with a measured structure had an imaginary mode, and in 7 crystals whose lowest mode was at 20i to 73i cm⁻¹, VASP's lay within 9 cm⁻¹ of it."}, "notes": ["The electrons are smeared by 0.15 eV, which weakens any anomaly that comes from the Fermi surface.", "r²SCAN can invent an imaginary mode in a magnetic metal: in our test it gave a stable ferromagnet (hcp Co) a large one, in two programs.", "The k-points can move a metal's low modes far: in our tests a denser mesh raised one by half in one metal, and made a large imaginary one real in another.", "Wavevectors q are in the reciprocal axes of the conventional cell.", "The remaining notes are on the crystal's structure and ground state.", "r²SCAN+U can choose the wrong magnetic order, or give one to a crystal that really has none."], "caution": "Some of these results are doubtful; see the notes after them.", "values": {"conductivity_W_per_m_K": null}, "structure": {"cell": {"a": 6.19, "b": 2.861, "c": 5.015, "beta": 105.98}, "sites": [["Cr", "2e", 0, 0.2321, 0.25], ["Si", "2f", 0.5, 0.6565, 0.25], ["O", "4g", 0.1807, 0.2725, 0.6424]], "relaxed_in": "r²SCAN+U (U = 1 eV on Cr)", "starting_structure": "a calculated one from the Alexandria database"}, "ground_state": {"method": "r²SCAN+U", "program": "our DFT code", "energy_above_hull_meV_per_atom": 615, "magnetic_order": "antiferromagnetic"}, "notes_on_the_results": {"notes": ["No conductivity was calculated, since the Boltzmann equation needs every phonon to be real.", "The imaginary modes weren't calculated again with more k-points, although too few can make one where the bands are steep.", "There are imaginary modes at 3 of the 12 wavevectors that were calculated. The lowest calculated mode is 98i cm⁻¹ at q = (1/2, 1/2, 1/2). It has 94% of its kinetic energy on Si. Si moves furthest. So the crystal, as calculated, would distort at 0 K, unless zero-point motion prevents it. Heat can make such a structure stable, which harmonic phonons can't show.", "The remaining notes are on the crystal's structure and ground state.", "The crystal's relaxation began in space group R-3m with 4 atoms in the primitive cell, and didn't keep that symmetry.", "The lowest calculated mixture of competing phases rests on the fitted energy of Cr, with which that metal's compounds are usually off by 0.1 eV for each of its atoms, and seldom by over 0.3. Alloys and other metal-rich compounds of Cr are left out in r²SCAN+U, and one of them might lower the mixture.", "The crystal comes out as a metal with its U, which suits insulators: a U favours moments, and an order of charges or orbitals that would open a gap can be missed."]}, "run_times": {"this_property": ["Our DFT code, r²SCAN+U single point, 84 runs (spin-polarised): from 34 s (16 atoms, 576 k-points) to 2.9 min (32 atoms, 288 k-points) on 16 vCPUs, summing to 2.2 h.", "phonopy, phonon spectrum and thermal properties from given force constants (8 atoms): 2 s on 4 vCPUs (AMD EPYC).", "phonopy, phonon density of states from given force constants (8 atoms): 2 s on 4 vCPUs (AMD EPYC).", "Together these used 36 vCPU-hours."]}}